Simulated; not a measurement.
{"formula": "C6H20CuN4O6", "space_group": "P-1", "property": "band gap", "method": {"name": "HSE06, without phonons or spin–orbit coupling", "program": "dft", "known_error": "In our tests on nine magnetic oxides of copper, HSE06's gap was always wider than the measured one, by 1.4 eV on average."}, "notes": ["The least direct gap is taken within one spin.", "Excitations within a partly filled d shell can absorb light far below this gap.", "Coordinates of k are in the reciprocal axes of the conventional cell.", "The remaining notes are on the crystal's structure and ground state.", "r²SCAN+rVV10 can choose the wrong magnetic order, or give one to a crystal that really has none."], "caution": "The crystal's structure or ground state is in some doubt; see the notes after the results.", "structure": {"cell": {"a": 6.324, "b": 6.547, "c": 7.912, "alpha": 90.66, "beta": 107.45, "gamma": 108.13}, "sites": [["N", "2i", 0.1542, 0.3211, 0.0511], ["N", "2i", 0.2665, 0.9877, 0.2152], ["H", "2i", 0.0617, 0.3774, 0.1154], ["H", "2i", 0.1515, 0.3953, 0.9374], ["H", "2i", 0.1826, 0.8652, 0.7364], ["H", "2i", 0.176, 0.0957, 0.7082], ["H", "2i", 0.1976, 0.8835, 0.295], ["H", "2i", 0.2731, 0.2343, 0.389], ["H", "2i", 0.3893, 0.94, 0.1812], ["H", "2i", 0.4749, 0.5331, 0.2353], ["H", "2i", 0.4432, 0.7735, 0.5967], ["H", "2i", 0.5014, 0.3348, 0.0964], ["Cu", "1a", 0, 0, 0], ["C", "2i", 0.0264, 0.441, 0.5853], ["C", "2i", 0.3818, 0.208, 0.312], ["C", "2i", 0.3946, 0.3649, 0.173], ["O", "2i", -0.0087, 0.754, 0.4376], ["O", "2i", 0.0821, 0.5518, 0.7325], ["O", "2i", 0.2531, 0.0141, 0.7943]], "relaxed_in": "r²SCAN+rVV10", "starting_structure": "a measured one from the Crystallography Open Database"}, "values": {"band_gap_eV": 4.04, "gap_type": "between opposite spins", "valence_top_at": "zone-boundary point k = (−0.5, 0.5, 0.5)", "conduction_bottom_at": "zone-boundary point k = (0, 0, 0.5)", "least_direct_gap_eV": 4.56, "least_direct_gap_at": "zone-boundary point k = (0.5, 0, 0)", "sizes_of_the_largest_moments_within_atomic_spheres_μB": {"Cu": 0.7}}, "ground_state": {"method": "r²SCAN+rVV10", "program": "dft", "energy_above_hull_meV_per_atom": 100, "band_gap_eV": 1.82, "magnetic_order": "ferromagnetic", "kind_of_order_is_decided_in_this_method": false}, "notes_on_the_results": {"notes": ["The valence top is in the majority spin, and the conduction bottom in the other.", "The remaining notes are on the crystal's structure and ground state.", "Its volume ends 5% smaller than in the measured structure from which it began. The calculation leaves out thermal and zero-point expansion.", "The magnetic order is undecided, since the lowest states are too close to rank with confidence."]}, "run_times": {"this_property": ["HSE06 single point with band energies (37 atoms, 24 k-points, bands at 4 k-points, spin-polarised): 42 s on 16 vCPUs (AMD EPYC)."]}}